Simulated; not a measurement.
{"formula": "C19H15FeNO3", "space_group": "P-1", "property": "Mössbauer parameters", "of": {"nucleus": "57Fe"}, "method": {"name": "r²SCAN+rVV10", "program": "dft", "known_error": "In our tests its isomer shifts missed 37 measured ones by 0.07 mm/s on average, and its splittings were typically a quarter off, but far more in FeSi, FeP and FeSe and where d orbitals are nearly degenerate."}, "notes": ["The parameters are for atoms at rest. Velocities are for the γ ray of 14.41 keV. The splitting has the sign of eQVzz, for the excited level's tabulated quadrupole moment Q of +160 mb (Stone, IAEA, INDC(NDS)-0833, 2021).", "The isomer shift is against α-iron, at room temperature, from the density at the nucleus by a straight line that is fitted to the measured shifts of 37 sites."], "caution": "The crystal's structure or ground state is in some doubt; see the notes after the results.", "structure": {"cell": {"a": 5.777, "b": 10.577, "c": 12.338, "alpha": 77.98, "beta": 81.91, "gamma": 83.93}, "sites": [["N", "2i", 0.0619, 0.1259, 0.0469], ["H", "2i", 0.0342, 0.2922, 0.8151], ["H", "2i", 0.045, 0.7666, 0.5397], ["H", "2i", 0.0625, 0.4305, 0.6025], ["H", "2i", 0.0993, 0.551, 0.9091], ["H", "2i", 0.1448, 0.6856, 0.6987], ["H", "2i", 0.2142, 0.937, 0.7617], ["H", "2i", 0.3247, 0.0414, 0.5738], ["H", "2i", 0.3165, 0.828, 0.4182], ["H", "2i", 0.3582, 0.4334, 0.0083], ["H", "2i", 0.3751, 0.4702, 0.4366], ["H", "2i", 0.3288, 0.4498, 0.7483], ["H", "2i", 0.4143, 0.698, 0.0972], ["H", "2i", 0.3956, 0.1261, 0.7481], ["H", "2i", 0.4004, 0.7093, 0.8308], ["H", "2i", 0.4917, 0.02, 0.0798], ["Fe", "2i", 0.236, 0.4702, 0.2301], ["C", "2i", 0.0183, 0.3276, 0.2469], ["C", "2i", 0.0266, 0.9383, 0.3397], ["C", "2i", 0.0368, 0.9806, 0.7582], ["C", "2i", 0.0418, 0.3971, 0.1347], ["C", "2i", 0.0956, 0.5852, 0.3399], ["C", "2i", 0.1094, 0.6578, 0.2281], ["C", "2i", 0.1248, 0.1825, 0.4731], ["C", "2i", 0.1315, 0.0448, 0.1498], ["C", "2i", 0.1539, 0.0942, 0.5667], ["C", "2i", 0.2493, 0.2754, 0.2731], ["C", "2i", 0.2614, 0.8882, 0.3423], ["C", "2i", 0.284, 0.3891, 0.091], ["C", "2i", 0.3167, 0.208, 0.3818], ["C", "2i", 0.3276, 0.5343, 0.3613], ["C", "2i", 0.349, 0.6518, 0.1807], ["C", "2i", 0.3635, 0.9959, 0.1518], ["C", "2i", 0.4127, 0.3146, 0.1758], ["C", "2i", 0.4257, 0.916, 0.2494], ["C", "2i", 0.4843, 0.5755, 0.2629], ["O", "2i", 0.1475, 0.8409, 0.9575], ["O", "2i", 0.2155, 0.1562, 0.9688], ["O", "2i", 0.4755, 0.8256, 0.606]], "relaxed_in": "r²SCAN+rVV10", "starting_structure": "a measured one from the Crystallography Open Database"}, "values": {"sites": {"Fe": {"isomer_shift_mm_per_s": 0.4, "quadrupole_splitting_mm_per_s": 1.78, "Vzz_1e21_V_per_m2": 10.6, "asymmetry": 0.21, "Vzz_axis": "at 36° to its shortest bond (to C)"}}}, "ground_state": {"method": "r²SCAN+rVV10", "program": "dft", "energy_above_hull_meV_per_atom": 317, "magnetic_order": "none"}, "notes_on_the_results": {"notes": ["By Löwdin's projections, Fe's d orbitals hold 6.87 electrons, and dxy + dx²−y² − (dxz + dyz)/2 − dz² is +0.60, with z along the axis of Vzz. These counts move charge from anions to cations, so they compare only between sites with like neighbours, and to about 0.03 electron. A positive imbalance makes Vzz more positive, but uneven p orbitals, which aren't counted, often outweigh it.", "The remaining notes are on the crystal's structure and ground state.", "Its volume ends 6% smaller than in the measured structure from which it began. The calculation leaves out thermal and zero-point expansion.", "In our tests on crystals of molecules, so narrow a gap in r²SCAN+rVV10 was typically 40 to 50% narrower than HSE06's."]}, "run_times": {"this_property": ["r²SCAN+rVV10 single point with electric field gradients (78 atoms, 63 k-points): 37 s on 16 vCPUs (Intel Xeon).", "r²SCAN+rVV10 single point (78 atoms, 63 k-points): 48 s on 16 vCPUs (AMD EPYC).", "Together these used 23 vCPU-minutes."]}}